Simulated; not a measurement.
{"step": "Ta(N(CH3)2)2(NH2)* → Ta(N(CH3)2)2(NH)* + H*", "face": "ε-TaN(10-11)", "about": "Part of a network of reactions for the thermal atomic layer deposition of TaN on itself. The slab was cut from the crystal at rev-vdW-DF2's lattice (a = 5.210, c = 2.913 Å), and is 9.2 Å thick, with its lowest 58% of atoms held and N outermost. In rev-vdW-DF2 it had the lowest surface energy of 12 endings with the film's own formula, of 4 low-index faces that aren't polar, each in its smallest cell. In rev-vdW-DF2's tests of this slab with Cl, CO and an adatom, a finer k-mesh than the energies' moved an energy of adsorption by up to 0.02 eV (0.7%), a wider cell (where the site was the same) by 0.006 eV (0.3%), and more held layers by 0.03 eV (1.1%), where the percentages are of those energies' mean size. Vibrations are taken on a rigid slab, so by the reduced mass the stretch of a bond to one of its N, other than H's, can be a quarter or more too low. The film is taken to be this form of the crystal, though it may grow in another, or be amorphous.", "method": "Plane-wave PAW DFT in our DFT code. rev-vdW-DF2 made the structures and vibrations, from starts that learned potentials proposed, and r²SCAN+rVV10, optB88-vdW and RPBE are single points on those structures. optB88-vdW is close kin to rev-vdW-DF2, so their agreement shows little, and RPBE has no dispersion, so it binds large fragments too weakly. A star marks what is adsorbed. Each fragment is alone in its cell on a clean face, where a film that grows is crowded and rough. Energies are electronic, with no zero-point energy unless they say so. The slab is Ta48N48, with its lowest 56 atoms held, in a cell of 1.12 nm² by 27.5 Å, with a dipole correction. Its k-mesh is 2×2 shifted for structures and 3×3 shifted for energies, which are extrapolated from a Gaussian smearing of 0.2 eV. Each energy had a search for lower electronic states. rev-vdW-DF2's also tested for a magnet, and the other methods have spin only where it found one. Wavenumbers are with the slab held still, so by the reduced mass the stretch of a bond to one of its atoms is too low, by up to about half where that atom is much the lighter. Reactants and products are each at their lowest found, and apart, from runs that aren't among those timed here. Atoms count as bonded within 1.22 times the sum of their covalent radii plus 0.1 Å, and hollows of different stacking aren't told apart.", "search": "The learned potential PET-MAD began 18 scans and 40 guesses with the bonds half made, and refined the lowest, which it also tried at 24 other places. Another learned potential climbed from 32 copies of the lowest tops. DFT tried 4 of the lowest paths, and a lower one may exist. Moves between sites and conformers are taken to be faster than the step. One calculator jumped between all these structures, which is the likely cause of any warning on its trajectory's energy.", "known_errors": ["Against 15 barriers of small molecules on Ru, Rh, Ir and NiAl, derived from measurements (three are those of functionals that match molecular beams, one of them RPBE), the mean absolute error was 0.41 eV (46% of the mean size) in rev-vdW-DF2, 0.50 (55%) in r²SCAN+rVV10, 0.35 (39%) in optB88-vdW and 0.16 (18%) in RPBE. On average rev-vdW-DF2 put the 7 from the gas 0.56 eV (77%) too low, the 5 splittings on the surface 0.29 eV (31%) too low and the 3 recombinations 0.28 eV (22%) too high. In rev-vdW-DF2, 29 differences between them of over 0.2 eV (0.87 on average) were 58% off, and 86% had the right sign. So rev-vdW-DF2 missed our pass mark (0.2 eV and 25%, with differences under 50% off and 85% right in sign). RPBE met it. Trends between faces are barely tested. No measured case had a halogen, a precursor or a large ligand, or was on Mo or a silicide.", "In all 26 whole reactions that were checked against tabulated enthalpies (of metal halides, carbonyls and RuO₄), all four methods put the way from the gaseous precursor to the film too far uphill, by a mean 1.6 to 1.9 eV a molecule (47% to 57% of the mean size). Their spread doesn't show this error, and how it's shared among the steps is unknown.", "A random 162 steps were searched again on PET-MAD alone, about three times as hard and from another seed. In rev-vdW-DF2 its top was over 0.1 eV lower (about 14% of a typical barrier) in 24, and that much higher in 11. Only 10 of the lower ones were converged saddles that lead to the products, and those were at most 0.5 eV lower.", "As a test of the program alone, VASP made r²SCAN+rVV10 single points on the same structures for 1099 steps of smaller fragments without spin. Its barriers differed from our DFT code's by a mean 0.004 eV (0.6% of their mean size), and by at most 0.03."], "outcome": "The top is a saddle that was converged on DFT's forces, with a negative curvature along its mode. DFT relaxations from its two sides gave the structures before and after it. Those could stop at 0.05 eV/Å, so either may be a shelf and no true minimum.", "top_above_the_reactants_eV": {"rev-vdW-DF2": 0.84, "r²SCAN+rVV10": 0.81, "optB88-vdW": 0.91, "RPBE": 1.03, "range": "0.22 eV, 25% of their mean size (0.10 eV without RPBE)"}, "reaction_energy_eV": {"rev-vdW-DF2": -1.66, "r²SCAN+rVV10": -1.81, "optB88-vdW": -1.66, "RPBE": -1.46, "range": "0.35 eV, 21% of their mean size (0.15 eV without RPBE)", "signs": "agree"}, "rates": {"about": "By transition-state theory, at kT/h over the highest in free energy of the top and the two sides, with no tunnelling, diffusion or count of equivalent paths. Where two fragments meet, a constant is per site, and is to be multiplied by both coverages. The adsorbate's atoms vibrate harmonically on a rigid slab, with imaginary modes and those under 50 cm⁻¹ raised to that, which understates the entropy of what is loosely bound.", "°C": [200, 300, 400], "forward": {"rev-vdW-DF2_zero_point_change_to_the_top_eV": -0.17, "rev-vdW-DF2_prefactor_over_the_top_at_300_°C_per_s": "4.6e+12", "log10_rate_constant_per_s": {"rev-vdW-DF2": [5.5, 6.8, 7.7], "r²SCAN+rVV10": [5.8, 7.0, 7.9], "optB88-vdW": [4.8, 6.2, 7.2], "RPBE": [3.5, 5.1, 6.3], "range": [2.3, 1.9, 1.6], "range_without_RPBE": [1.0, 0.8, 0.7]}}, "backward": {"rev-vdW-DF2_zero_point_change_to_the_top_eV": -0.05, "rev-vdW-DF2_prefactor_over_the_top_at_300_°C_per_s": "7.9e+12", "log10_rate_constant_per_s": {"rev-vdW-DF2": [-13.2, -8.6, -5.4], "r²SCAN+rVV10": [-14.5, -9.7, -6.3], "optB88-vdW": [-14.0, -9.3, -5.9], "RPBE": [-13.2, -8.6, -5.4], "range": [1.3, 1.1, 0.9], "range_without_RPBE": [1.3, 1.1, 0.9]}}}, "in_rev-vdW-DF2": {"apart": {"Ta(N(CH3)2)2(NH2)*": "Ta to 1 N and 4 Ta; N to 1 Ta (×2)", "Ta(N(CH3)2)2(NH)*": "Ta to 1 N and 4 Ta; N to 1 Ta; N to 2 Ta", "H*": "H to 2 Ta"}, "along_the_path": {"before": {"eV_against_the_top_on_the_structures_mesh": -0.86, "parting_N20–H22_Å": 1.03, "bonded": "Ta to 1 N and 4 Ta; N to 1 Ta (×2)"}, "top": {"eV_against_the_top_on_the_structures_mesh": 0.0, "parting_N20–H22_Å": 1.32, "bonded": "Ta to 1 N and 4 Ta; N to 1 Ta; N to 2 Ta; H to 1 Ta"}, "after": {"eV_against_the_top_on_the_structures_mesh": -1.46, "parting_N20–H22_Å": 2.72, "bonded": "Ta to 1 N and 4 Ta; N to 1 Ta; N to 2 Ta; H to 1 N"}}, "at_the_top": {"bonds_to_the_slab_Å": {"Ta1–N(s)": [2.15], "Ta1–Ta(s)": [2.76, 3.0, 3.33, 3.39], "N6–Ta(s)": [2.23], "N20–Ta(s)": [2.28, 2.6], "H22–Ta(s)": [2.1]}, "own_bonds_Å": {"Ta1–N6": 2.18, "C2–N6": 1.48, "N6–C7": 1.48, "Ta1–N15": 1.98, "C11–N15": 1.45, "N15–C16": 1.46, "Ta1–N20": 2.13, "N20–H22": 1.32}, "bader_charge_e": -0.06, "bader_charges_e": {"Ta1": 1.68, "C2": 0.3, "N6": -1.2, "C7": 0.29, "C11": 0.34, "N15": -1.13, "C16": 0.31, "N20": -1.43}, "work_function_eV": {"clean": 4.28, "with_it": 2.96}, "d_band_centre_of_the_bonded_atoms_when_clean_eV": 0.9, "largest_move_of_a_slab_atom_Å": 0.18, "wavenumbers_cm-1": "1512i 56 70 80 94 104 112 142 157 167 176 223 230 263 269 278 285 301 304 312 376 436 484 511 533 558 776 892 914 1016 1038 1042 1057 1070 1091 1110 1127 1147 1197 1243 1376 1382 1397 1406 1409 1413 1423 1425 1432 1433 1438 1459 1594 2855 2857 2863 2874 2906 2912 2927 2934 2936 2946 2999 3024 3256", "structure_Å": "Ta1 0.00 0.00 1.32; C2 -2.24 -1.95 2.21; H3 -2.67 -2.97 2.21; H4 -2.24 -1.56 3.25; H5 -2.91 -1.33 1.60; N6 -0.87 -1.97 1.67; C7 -0.03 -2.78 2.59; H8 -0.03 -2.33 3.60; H9 -0.43 -3.80 2.65; H10 1.00 -2.83 2.22; C11 2.96 0.34 2.49; H12 3.47 1.31 2.32; H13 3.30 -0.05 3.47; H14 3.26 -0.37 1.70; N15 1.52 0.50 2.48; C16 1.03 1.37 3.54; H17 1.33 0.99 4.54; H18 -0.08 1.41 3.54; H19 1.40 2.40 3.42; N20 -1.50 1.49 1.06; H21 -1.72 1.97 1.95; H22 -2.77 1.47 0.72; Ta(s) 0.88 0.24 -1.29; Ta(s) -2.55 0.16 -0.91; Ta(s) -0.41 2.77 -0.49; Ta(s) -0.45 -2.37 -0.48; N(s) 1.27 -1.30 0.15"}}, "run_times": ["a search for a fragment's poses with the learned potential PET-MAD (118 atoms): 1,163 s on 16 vCPUs (Intel Xeon).", "a search for a step's saddles with the learned potential PET-MAD (118 atoms): 1,569 s on 16 vCPUs (Intel Xeon).", "rev-vdW-DF2 search for a saddle and its ends in our DFT code, with the learned potential PET-MAD choosing the steps, 2 runs (118 atoms): 1,378 to 1,943 s each on 16 vCPUs (AMD EPYC).", "rev-vdW-DF2 relaxation of a slab in our DFT code (96 atoms): 72 s on 16 vCPUs (AMD EPYC).", "rev-vdW-DF2 single point on a slab in our DFT code, with a search for lower electronic states, 3 runs (96 to 118 atoms): 88 to 1,092 s each on 16 vCPUs (AMD EPYC, Intel Xeon).", "r²SCAN+rVV10 single point on a slab in our DFT code, with a search for lower electronic states, 2 runs (96 to 118 atoms): 280 to 1,149 s each on 16 vCPUs (AMD EPYC, Intel Xeon).", "optB88-vdW single point on a slab in our DFT code, with a search for lower electronic states, 2 runs (96 to 118 atoms): 127 to 175 s each on 16 vCPUs (Intel Xeon).", "RPBE single point on a slab in our DFT code, with a search for lower electronic states, 2 runs (96 to 118 atoms): 95 to 103 s each on 16 vCPUs (AMD EPYC, Intel Xeon).", "searches for saddles and their ends with a learned potential, and not DFT (118 atoms): 15 s on one shared H100.", "rev-vdW-DF2 force constants of an adsorbate by finite differences in our DFT code, 4 runs (118 atoms): 874 to 1,564 s each on 16 vCPUs (AMD EPYC, Intel Xeon)."]}